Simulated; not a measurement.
{"formula": "C12H7CuN6O2", "space_group": "P2_1", "property": "effective masses", "method": {"name": "r²SCAN+rVV10 without spin–orbit coupling or phonons, as the bare bands' conductivity masses, averaged over each edge's carriers at 300 K", "program": "The DFT code and BoltzTraP2 26.3.1"}, "notes": ["A carrier's mass is the harmonic mean over directions.", "The distance to the next band is the least at one k-point, among the states within 0.1 eV of the edge.", "A density-of-states mass gives the effective density of states at 300 K, and can lie under the conductivity mass where a band isn't parabolic.", "Values are capped at 50 mₑ. A heavier mass is only rough, and the interpolation's noise can make it far too light.", "Coordinates of k are in the reciprocal axes of the conventional cell.", "The remaining notes are on the crystal's structure and ground state.", "r²SCAN+rVV10 puts Cu's and Ag's filled d levels too high, so such a compound's gap is typically 0.6 to 1.1 eV too narrow, and can close."], "caution": "Some of these results are doubtful; see the notes after them.", "values": {"electron_mass_mₑ": 11, "electron_masses_by_direction_mₑ": {"along a": 4.3, "normal to the ab plane": 37, "along b": "over 50"}, "electron_density_of_states_mass_mₑ": 11, "effective_density_of_conduction_states_at_300_K_per_cm3": 9e+20, "conduction_bottom_at": "near k = (0.54, 0, −0.36)", "distance_to_the_next_conduction_band_eV": 0.0, "hole_mass_mₑ": 19, "hole_masses_by_direction_mₑ": {"along a": 6.8, "along b": "over 50", "normal to the ab plane": "over 50"}, "hole_density_of_states_mass_mₑ": 13, "effective_density_of_valence_states_at_300_K_per_cm3": 1.1e+21, "valence_top_at": "zone-boundary point k = (0, 0, 0.5)", "distance_to_the_next_valence_band_eV": 0.0}, "structure": {"cell": {"a": 5.244, "b": 15.206, "c": 8.202, "beta": 103.57}, "sites": [["Cu", "2a", 0.1311, -0.0056, 0.4134], ["C", "2a", 0.1018, 0.4549, 0.2091], ["C", "2a", 0.1059, 0.7249, 0.1614], ["C", "2a", 0.1967, 0.6463, 0.4986], ["C", "2a", 0.2885, 0.3536, 0.6865], ["C", "2a", 0.3352, 0.7484, 0.3035], ["C", "2a", 0.3557, 0.4638, 0.3215], ["C", "2a", 0.3573, 0.8257, 0.0626], ["C", "2a", 0.3678, 0.7104, 0.4617], ["C", "2a", 0.4051, 0.0494, 0.1366], ["C", "2a", 0.4211, 0.2337, 0.4044], ["C", "2a", 0.426, 0.584, 0.9627], ["C", "2a", 0.4825, 0.8095, 0.2395], ["O", "2a", 0.0651, 0.1713, 0.8359], ["O", "2a", 0.4308, 0.8726, 0.9625], ["N", "2a", 0.0682, 0.592, 0.5384], ["N", "2a", 0.0986, 0.3946, 0.6388], ["N", "2a", 0.1293, 0.7745, 0.0263], ["N", "2a", 0.2493, 0.2521, 0.2927], ["N", "2a", 0.2727, 0.0235, 0.2199], ["N", "2a", 0.4408, 0.9726, 0.589], ["H", "2a", -0.0218, 0.4115, 0.2635], ["H", "2a", 0.0083, 0.5195, 0.188], ["H", "2a", 0.0028, 0.7694, 0.9104], ["H", "2a", 0.1257, 0.4273, 0.0908], ["H", "2a", 0.2268, 0.5592, 0.9152], ["H", "2a", 0.4264, 0.6556, 0.9532], ["H", "2a", 0.5, 0.0655, 0.9062]], "relaxed_in": "r²SCAN+rVV10", "starting_structure": "a measured one from the Crystallography Open Database"}, "ground_state": {"method": "r²SCAN+rVV10", "program": "dft", "energy_above_hull_meV_per_atom": 294, "magnetic_order": "none"}, "notes_on_the_results": {"notes": ["Electrons, whose edge lies at a point near k = (0.54, 0, −0.36): 4.34 mₑ along a, 36.8 normal to the ab plane and 50 along b, with a harmonic mean of 10.8. Their density-of-states mass, with all bands and valleys, is 10.9 mₑ. At the edge's own wavevector, the next band lies 0.03 eV higher. Among the states within 0.1 eV of the edge, that vertical distance falls to zero.", "Holes, whose edge lies at the zone-boundary point k = (0, 0, 0.5): 6.84 mₑ along a, 100 along b and 230 normal to the ab plane, with a harmonic mean of 18.7. Their density-of-states mass, with all bands and valleys, is 12.5 mₑ. At the edge's own wavevector, the next band lies 0.03 eV lower. Among the states within 0.1 eV of the edge, that vertical distance falls to zero.", "HSE06 puts the conduction bottom at zone-boundary point k = (0.5, 0, −0.5), so the electrons' masses may differ from these.", "The remaining notes are on the crystal's structure and ground state.", "Its volume ends 7% smaller than in the measured structure from which it began. The calculation leaves out thermal and zero-point expansion."], "on_the_method": {"known_error": "We have no test on bands as narrow as its electrons' and holes', whose masses depend strongly on the functional, and whose real carriers often hop as small polarons."}}, "run_times": {"this_property": ["r²SCAN+rVV10 single point with band energies, 5 runs (56 atoms, 16 k-points): from 15 s (bands at 1 k-point) to 2.4 min (bands at 320 k-points) on 16 vCPUs (AMD EPYC), summing to 6.7 min.", "BoltzTraP2, band interpolation and Boltzmann transport (56 atoms, 8 bands, 96 irreducible k-points): 3 s on 4 vCPUs (AMD EPYC).", "Together these used 1.8 vCPU-hours."]}}